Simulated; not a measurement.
{"title": "Selective deposition: the packing of a layer of SiMe₃(NMe₂) [(dimethylamino)trimethylsilane] on β-Si₃N₄(0001) with 6.0 OH and 6.0 NH per nm²", "series": [{"series": "Selective deposition: a layer of SiMe₃(NMe₂) [(dimethylamino)trimethylsilane] on each surface", "what_changes": "the surface"}, {"series": "Selective deposition: a layer of each inhibitor on β-Si₃N₄(0001) with 6.0 OH and 6.0 NH per nm²", "what_changes": "the inhibitor"}], "layer": "a layer of SiC₃H₉ from SiMe₃(NMe₂), held by Si–O bonds, in place of some of the face's H", "equation": "SiMe₃(NMe₂) + H* → SiC₃H₉* + C₂H₇N", "notation": "A star marks what is bound to the surface.", "method": {"slab": "The slab was cut from the bulk crystal, with five atomic planes. Its lowest layers are held at the bulk's places, and their cut bonds are capped with H. Its top was annealed with the learned potential PET-MAD-S 1.6, and r²SCAN+rVV10 then chose among several forms. For this record DFT relaxed all but the 60 held atoms of the slab's 150 (Si₄₅N₆₀H₃₆O₉), in a periodic cell of 13.16 by 13.16 Å at 120° (1.50 nm²) that is 25 Å high.", "dft": "Plane-wave PAW DFT, with a cutoff of 540 eV (around which the plane waves fade out), the Γ point alone, Gaussian smearing of 0.01 eV and a dipole correction. Each gas is one molecule in a box, at the same cutoff. Structures were converged on r²SCAN+rVV10's own forces, nearly always to 0.04 eV/Å, and to 0.1 unless a doubt says otherwise, by our optimiser, in which a learned potential only chooses the next point. Each energy is then a single point with a search for lower electronic states, magnetic ones included. The values in HSE06-D3(BJ), optB88-vdW, rev-vdW-DF2 and ωB97M-V are such single points on r²SCAN+rVV10's structures, and not those methods' own minima or saddles.", "form": "Its form is the product of a first reaction on the clean face: exchange of its NMe₂ with the face's O–H.", "search": "Molecules were added one at a time, from 333 starts in all, which the potential PET-MAD (PET-MAD-S 1.6, learned from r²SCAN without spin), with D3(BJ) added, relaxed and ranked. In that search each took the lowest site that was left, and the earlier ones kept theirs, though DFT may have preferred other sites at each coverage. The best were also annealed from 450 K with a second learned potential. At each listed coverage DFT took a few steps from the best few of each search, and relaxed the lowest. A lower packing may exist.", "lower_forms": "In r²SCAN+rVV10, the search for a precursor's reactions on this layer found the layer with a hole 0.14 eV lower. DFT relaxed each such form, in which molecules or protons have moved. The energies below are the lowest forms', but the structures, their other properties and the run times are the first search's."}, "known_errors": ["This method's transition states missed our check against measurements: r²SCAN+rVV10 put 18 of 19, mostly of small molecules on silicon and metals, lower against the gas than experiments do, and was off by 0.38 eV on average (76% of their mean size, or 3.7 decades in a rate at 250 °C), and rev-vdW-DF2 by 0.30 eV (59%). A second check judged r²SCAN+rVV10's mean errors by pass marks that we fixed beforehand. Its measurements are mostly of small molecules, and its desorptions mostly of weakly bound ones, near 200 K. The 55 free-energy barriers to desorption from metals were 22% off, mostly too high, which passes, but is no better than guessing one value for all (rev-vdW-DF2 was 30% off, mostly too low, and misses). Without Au and Ag r²SCAN+rVV10's error is 32%, which would miss. The 31 on bare oxides and graphite were 18% off, which passes (rev-vdW-DF2 was 29% off, and misses). The 20 prefactors of desorption were 1.5 decades off, mostly too high, which only just passes, but is no better than guessing one value for all. The 16 free-energy barriers to a first reaction on metals were 26% off, mostly too low, which misses (rev-vdW-DF2 was 26% off, mostly too low, and misses). The 14 free-energy barriers to a layer's decomposition on metals were 51% off, mostly too high, which misses, and is no better than guessing one value for all (rev-vdW-DF2 was 50% off, and misses). The worst was four times too high, in a perfect layer that left its fragments no free site, and 3 more layers gave no value. The 10 chances that a precursor reacts at a collision were 4.2 decades off, too high in 8, which misses, and is no better than guessing one value for all (rev-vdW-DF2 was 4.0 decades off, too high in 8, and misses). About half of those references are our estimates from the dose that saturates a face, whereas the calculation is for its best site. The 12 chances that H₂ or CH₄ reacts at a collision with a metal were 1.6 decades off, too high in 12, which passes (rev-vdW-DF2 was 1.0 decades off, too high in 10, and passes). The 43 full layers' densities were 27% off, which misses. On metals the outcome was right for 42 of 43 molecules that react on heating, and 18 of 27 that leave whole, which misses. Another 5 of its slowest cases hadn't ended. No rate was checked for a precursor of Mo, Ru or Hf, on a native oxide, or for any precursor on a layer.", "Of 30 random early layers that were searched again, twice as hard and from another seed, 28 (nine on conductors) were compared in r²SCAN+rVV10, as the other two had since been given another form. The full layer's count changed in 10 (36%), by one molecule in seven and by two in three, so its density is rough. At the same coverage the mean energy of adding moved by 0.05 eV on average (4% of its mean size), either way. The first molecule's moved by over 0.1 eV in five, and by 0.69 eV (32%) at most.", "The crystal's own narrow channels run straight through the slab, to its held back. Its lowest empty level lies at its back.", "Every molecule takes one form, that of the first on the clean face, and counts only if it lies about as close to the face as that. Later reactions, such as further bonds to the face or cross-links, are left out, as are the barriers to adding each molecule. The cell holds a whole number of molecules, so the density comes in steps of 0.67 per nm². A real layer has disorder and gaps that so small a cell can't show.", "Energies are electronic ones, extrapolated to no smearing, with no zero-point, thermal or entropy terms and no spin–orbit coupling. They hold for this slab and coverage, and the slab's size wasn't varied for this case.", "These are calculated steps on ideal slabs, and no forecast of whether or where a film grows, even where the methods agree. A rule that we built on such steps called 22 of 50 published cases of selective deposition rightly (44%), where always saying “no selectivity” gets 25.", "The hydroxylated Si₃N₄ slab isn't in its lowest form. The values here count from the slab as it was prepared, unless they say otherwise."], "coverages": {"about": "An energy of adding is the equation's, for each molecule that was added since the row before, and is negative where that is favourable. Heights are those of each molecule's top atom above the clean face's four highest heavy atoms. The hidden share and the widest opening (a circle's diameter) are of the molecules' van der Waals spheres, seen from straight above. The spacing is the mean distance to the nearest molecule's foot. Charges are Bader's, for each molecule's largest fragment. All but the energies are r²SCAN+rVV10's.", "in_order": [{"molecules": 0, "per_nm2": 0.0, "protons_on_the_face": {"N–H": 9, "O–H": 9}, "dipole_e_Å": -1.21, "levels_from_the_vacuum_eV": {"highest_filled": -6.61, "lowest_empty": -1.93}}, {"molecules": 1, "per_nm2": 0.7, "energy_of_adding_eV": {"r²SCAN+rVV10": -1.01, "rev-vdW-DF2": -0.94, "optB88-vdW": -1.08, "HSE06-D3(BJ)": -1.11, "ωB97M-V": -1.07}, "bonds_to_the_face": {"Si–O": {"for_each_molecule": 1.0, "mean_Å": 1.67}}, "heights_Å": [3.3], "spacing_Å": 13.2, "hidden_share": 0.22, "widest_opening_Å": 9.1, "charge_e": 0.88, "protons_on_the_face": {"N–H": 9, "O–H": 8}, "dipole_e_Å": -0.84, "levels_from_the_vacuum_eV": {"highest_filled": -6.17, "lowest_empty": -1.48}}, {"molecules": 2, "per_nm2": 1.3, "bonds_to_the_face": {"Si–O": {"for_each_molecule": 1.0, "mean_Å": 1.67}}, "heights_Å": [3.3, 3.4], "spacing_Å": 7.6, "hidden_share": 0.44, "widest_opening_Å": 9.1, "charge_e": 0.87, "protons_on_the_face": {"N–H": 9, "O–H": 7}, "dipole_e_Å": -0.55, "levels_from_the_vacuum_eV": {"highest_filled": -5.82, "lowest_empty": -1.14}}, {"molecules": 3, "per_nm2": 2.0, "is": "the full layer", "bonds_to_the_face": {"Si–O": {"for_each_molecule": 1.0, "mean_Å": 1.66}}, "heights_Å": [3.3, 3.3, 3.3], "spacing_Å": 7.6, "hidden_share": 0.67, "widest_opening_Å": 1.6, "charge_e": 0.87, "protons_on_the_face": {"N–H": 9, "O–H": 6}, "dipole_e_Å": -0.29, "levels_from_the_vacuum_eV": {"highest_filled": -5.5, "lowest_empty": -0.82}}, {"molecules": 4, "per_nm2": 2.7, "is": "one more than the full layer", "bonds_to_the_face": {"Si–O": {"for_each_molecule": 1.0, "mean_Å": 1.66}}, "heights_Å": [3.4, 3.5, 3.6, 3.6], "spacing_Å": 4.9, "hidden_share": 0.83, "widest_opening_Å": 1.6, "charge_e": 0.86, "protons_on_the_face": {"N–H": 9, "O–H": 5}, "dipole_e_Å": -0.16, "levels_from_the_vacuum_eV": {"highest_filled": -5.34, "lowest_empty": -0.66}}]}, "full_layer": {"criterion": "By our own criterion the layer is full once further molecules would each gain over 0.5 eV less than the first, on average. That is the least limit that we use.", "molecules": 3, "per_nm2": 2.0, "count_by_each_method_among_the_listed_coverages": {"r²SCAN+rVV10": 3, "rev-vdW-DF2": 3, "optB88-vdW": 3, "HSE06-D3(BJ)": 3, "ωB97M-V": 3}}, "values": [{"quantity": "the energy of adding the first molecule", "eV": {"r²SCAN+rVV10": -1.01, "rev-vdW-DF2": -0.94, "optB88-vdW": -1.08, "HSE06-D3(BJ)": -1.11, "ωB97M-V": -1.07}, "agreement": "The slab's 5 methods with dispersion agree on the sign, and span 0.17 eV, or 17% of r²SCAN+rVV10's value."}, {"quantity": "the mean energy of adding a molecule, up to the full layer", "eV": {"r²SCAN+rVV10": -1.03, "rev-vdW-DF2": -0.97, "optB88-vdW": -1.14, "HSE06-D3(BJ)": -1.14, "ωB97M-V": -1.1}, "agreement": "The slab's 5 methods with dispersion agree on the sign, and span 0.17 eV, or 17% of r²SCAN+rVV10's value."}], "structure": {"about": "The full layer as r²SCAN+rVV10 relaxed it, in Å, without the hydrogens on carbon. The vacuum lies along +z.", "cell_in_the_plane": [[13.16, 0.0], [-6.58, 11.4]], "molecules": ["Si -2.21 8.72 15.96; C -3.74 9.63 16.53; C -2.20 6.96 16.57; C -0.69 9.65 16.49", "Si 10.95 1.12 15.96; C 12.48 2.04 16.50; C 9.43 2.03 16.53; C 10.95 -0.64 16.56", "Si 4.37 4.91 15.96; C 4.40 3.15 16.55; C 5.89 5.85 16.50; C 2.84 5.79 16.54"], "atoms_of_the_face_that_they_are_bonded_to": "O 4.37 4.92 14.30; O 10.95 1.12 14.30; O -2.21 8.72 14.30"}, "run_times": ["search for a layer's packing with the learned potential PET-MAD and D3(BJ), 5 runs (163 to 215 atoms): 315 to 720 s each on 32 vCPUs (AMD EPYC, Intel Xeon).", "r²SCAN+rVV10 relaxation, with the learned potential PET-MAD choosing the steps, 3 runs (150 to 174 atoms): 28 to 61 s each on 16 vCPUs (AMD EPYC).", "r²SCAN+rVV10 single point, with a search for lower electronic states, 7 runs (150 to 198 atoms): 77 to 94 s each on 16 vCPUs (AMD EPYC).", "anneals by molecular dynamics, and relaxations with a learned potential, and not DFT, 4 runs (162 to 198 atoms): 143 to 183 s each on one shared H100.", "r²SCAN+rVV10 start of a relaxation, with the learned potential PET-MAD choosing the steps, 19 runs (162 to 198 atoms): 38 to 96 s each on 16 vCPUs (AMD EPYC).", "r²SCAN+rVV10 relaxation of a molecule in the DFT code, with the learned potential PET-MAD choosing the steps, 2 runs (10 to 22 atoms): 26 to 44 s each on 8 vCPUs (AMD EPYC).", "r²SCAN+rVV10 single point of a molecule in the DFT code, with a search for lower electronic states, 2 runs (10 to 22 atoms): 29 to 49 s each on 8 vCPUs (AMD EPYC).", "search for a layer's weakest molecule with the learned potential PET-MAD and D3(BJ) (189 atoms): 59 s on 16 vCPUs (AMD EPYC).", "rev-vdW-DF2 single point, with a search for lower electronic states, 6 runs (150 to 198 atoms): 56 to 87 s each on 16 vCPUs (AMD EPYC, Intel Xeon).", "optB88-vdW single point, with a search for lower electronic states, 6 runs (150 to 198 atoms): 60 to 95 s each on 16 vCPUs (AMD EPYC).", "HSE06-D3(BJ) single point, with a search for lower electronic states, 6 runs (150 to 198 atoms): 15 to 23 s each on one H200.", "ωB97M-V single point, with a search for lower electronic states, 5 runs (150 to 186 atoms): 26 to 62 s each on one H200.", "ωB97M-V single point, with a search for lower electronic states (198 atoms): 35 s on one H100.", "rev-vdW-DF2 single point of a molecule in the DFT code, with a search for lower electronic states, 2 runs (10 to 22 atoms): 26 to 27 s each on 8 vCPUs (AMD EPYC).", "optB88-vdW single point of a molecule in the DFT code, with a search for lower electronic states, 2 runs (10 to 22 atoms): 25 to 26 s each on 8 vCPUs (AMD EPYC).", "HSE06-D3(BJ) single point of a molecule in the DFT code, with a search for lower electronic states (22 atoms): 11 s on one H200.", "ωB97M-V single point of a molecule in the DFT code, with a search for lower electronic states (22 atoms): 22 s on one H200.", "HSE06-D3(BJ) single point of a molecule in the DFT code, with a search for lower electronic states (10 atoms): 32 s on 8 vCPUs (AMD EPYC).", "ωB97M-V single point of a molecule in the DFT code, with a search for lower electronic states (10 atoms): 77 s on 8 vCPUs (AMD EPYC)."]}